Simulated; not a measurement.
{"formula": "K3Cr2P3S12", "space_group": "P2_1/c", "property": "orbital make-up of the electronic states", "method": {"name": "r²SCAN+rVV10, with Löwdin's projections of the states", "program": "our DFT code", "known_error": "In our tests on 61 crystals, our DFT code and VASP agreed within 0.05 eV on a centre and 1 point on a share nine times in ten, but another choice of orbitals often changes a share by 10 to 60% of itself, and typically moves a centre by 0.1 eV, or by 0.3 for an early metal's d and 0.7 for a metal's p."}, "notes": ["Our DFT code projects the states on free atoms' orbitals, made orthogonal by Löwdin's method, and our own script averages over energy, so counts and shares are approximate.", "A shell's centre is the mean energy of the middle 80% of its filled states, over all its element's atoms, and its marks are the means around their 10% and 90% points. Its count includes its share of the bonds, so a formally empty shell has one too.", "Energies are from the valence-band top, and states are counted down to −17 eV. A shell may have gaps between its marks, so its centre is a mean and needn't be a level. Weight in a distant band can pull a mark far out, and the centre too.", "The shares of the highest filled and the lowest empty state are means over any states that are degenerate with them. Those within 0.3 eV can differ, since a flatter band nearby can outweigh that state.", "The rest of the states lies in shells that aren't named, such as most elements' outer s, or in no orbital, as between the atoms. Most metals' empty p shells aren't projected on, so their neighbours' counts and shares take in part of that weight.", "The remaining notes are on the crystal's structure and ground state.", "Without a U, the gap in r²SCAN+rVV10 of a compound with moments on an open d shell can be several times too narrow.", "r²SCAN+rVV10 can choose the wrong magnetic order, or give one to a crystal that really has none."], "structure": {"cell": {"a": 9.711, "b": 11.987, "c": 19.288, "beta": 113.69}, "sites": [["K", "4e", 0.1938, 0.1324, 0.1998], ["K", "4e", 0.2786, 0.0723, 0.5455], ["K", "4e", 0.2996, 0.0742, 0.8813], ["Cr", "4e", 0.2394, 0.7249, 0.7911], ["Cr", "4e", 0.2261, 0.7169, 0.6028], ["P", "4e", 0.0268, 0.1801, 0.3522], ["P", "4e", 0.2471, 0.7444, 0.4491], ["P", "4e", 0.4867, 0.6216, 0.7468], ["S", "4e", 0.0621, 0.6553, 0.6667], ["S", "4e", 0.0571, 0.6262, 0.0719], ["S", "4e", 0.0845, 0.6117, 0.2527], ["S", "4e", 0.1156, 0.6492, 0.8669], ["S", "4e", 0.1202, 0.6299, 0.477], ["S", "4e", 0.2476, 0.1714, 0.3877], ["S", "4e", 0.2915, 0.1142, 0.7114], ["S", "4e", 0.3918, 0.6797, 0.4061], ["S", "4e", 0.3827, 0.553, 0.6405], ["S", "4e", 0.3741, 0.684, 0.0507], ["S", "4e", 0.3973, 0.7147, 0.2272], ["S", "4e", 0.3935, 0.5593, 0.8171]], "relaxed_in": "r²SCAN+rVV10", "starting_structure": "a measured one from the Crystallography Open Database"}, "values": {"filled_shells": {"K 3p": {"electrons_per_atom": 6.0, "centre_eV": -12.97, "lower_mark_eV": -13.2, "upper_mark_eV": -12.6}, "Cr 3d": {"electrons_per_atom": 4.7, "centre_eV": -1.86, "lower_mark_eV": -5.0, "upper_mark_eV": -0.4}, "P 3p": {"electrons_per_atom": 2.8, "centre_eV": null, "lower_mark_eV": null, "upper_mark_eV": -4.1}, "S 3p": {"electrons_per_atom": 4.6, "centre_eV": -2.44, "lower_mark_eV": -5.7, "upper_mark_eV": -0.5}}, "shares_within_0.3_eV_of_the_valence_band_top_percent": {"S 3p": 76, "Cr 3d": 21, "the rest": 2}, "shares_within_0.3_eV_of_the_conduction_band_bottom_percent": {"Cr 3d": 50, "S 3p": 37, "P 3p": 3, "the rest": 11}, "shares_of_the_highest_filled_state_percent": {"S 3p": 69, "Cr 3d": 28, "the rest": 2}, "shares_of_the_lowest_empty_state_percent": {"Cr 3d": 52, "S 3p": 35, "P 3p": 3, "the rest": 11}}, "ground_state": {"method": "r²SCAN+rVV10", "program": "our DFT code", "energy_above_hull_meV_per_atom": 0, "magnetic_order": "antiferromagnetic"}, "notes_on_the_results": {"notes": ["Part of P 3p lies far down, among the s bands, which pull its lower mark down to −13.1 eV, and can pull its centre too, which comes out at −7.71 eV, so neither is given as a value.", "The highest energy at which K 3p holds most of the states is −12.86 eV, with no empty range between that and the next filled states."]}, "run_times": {"this_property": ["Our DFT code, r²SCAN+rVV10 single point with density of states (80 atoms, 3×3×3 k-mesh, 120-point k-mesh for the density of states, spin-polarised): 54 min on 16 vCPUs (AMD EPYC)."]}}